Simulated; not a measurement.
{"formula": "Cr4ZnGaN2", "space_group": "P-6m2", "property": "Bader charges", "method": {"name": "r²SCAN, with Bader's analysis of the density", "program": "our DFT code", "known_error": "In our tests on over 100 crystals, our DFT code's and VASP's mean charges of an element differed by 0.01 e in the median, and by about 0.3 e at most, in perchlorates, where our DFT code's match a calculation with all the electrons."}, "notes": ["Sites are numbered by element in the order of the structure's list, and are given only where an element's atoms differ by 0.05 e or more.", "A Bader charge is not an oxidation state: in a salt it's usually smaller, and in an alloy it also counts how the atoms share the space.", "Our own script averages the atoms' charges, and gives any maximum of the density on a bond between two like atoms of a non-metal or metalloid to those atoms.", "Electrons between the atoms, as in an electride, count as an atom's unless the density has a maximum there.", "The remaining notes are on the crystal's structure and ground state.", "r²SCAN can give a metal moments that are too large, or that the real one lacks, and can choose the wrong order."], "caution": "The crystal's structure or ground state is in some doubt; see the notes after the results.", "values": {"mean_charges_e": {"Cr": 1.02, "Zn": -0.38, "Ga": -0.54, "N": -1.58}, "charges_of_unlike_sites_e": {"Cr1": 1.08, "Cr2": 0.96}, "mean_basin_volumes_Å3": {"Cr": 10.2, "Zn": 16.2, "Ga": 16.8, "N": 9.6}}, "structure": {"cell": {"a": 2.857, "c": 13.176}, "sites": [["Cr", "2g", 0, 0, 0.3418], ["Cr", "2h", "1/3", "2/3", 0.1638], ["Zn", "1a", 0, 0, 0], ["Ga", "1d", "1/3", "2/3", 0.5], ["N", "2i", "2/3", "1/3", 0.2548]], "relaxed_in": "r²SCAN", "starting_structure": "a calculated one from the Open Quantum Materials Database"}, "ground_state": {"method": "r²SCAN", "program": "our DFT code", "energy_above_hull_meV_per_atom": 65, "magnetic_order": "antiferromagnetic"}, "notes_on_the_results": {"notes": ["The remaining notes are on the crystal's structure and ground state.", "In its magnetic order, a distortion strains the crystal by up to 2.1% and shifts atoms by up to 0.09 Å, which is averaged out in the structure that is given."]}, "run_times": {"this_property": ["Our DFT code, r²SCAN single point with Bader charges (16 atoms, 480 k-points, spin-polarised): 50 s on 16 vCPUs (AMD EPYC)."]}}